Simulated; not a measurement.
{"formula": "K2EuWO4(PO4)", "space_group": "Ibca", "property": "a calculation that gave no result", "of": {"calculation": "magnetocrystalline anisotropy", "settings": {"functional": "r2SCAN", "self-consistent": true}}, "method": {"name": "magnetocrystalline anisotropy, for the crystal as relaxed in r²SCAN", "program": "dft"}, "notes": ["The remaining notes are on the crystal's structure and ground state.", "r²SCAN puts Eu's filled 4f levels too high, which narrows the gap of a compound of divalent Eu or closes it, and its volume can be 5% too small. It also binds trivalent Eu too weakly, by about 0.6 eV for each Eu atom beyond its usual error, in our test against measurement.", "Beside the open 4f shell of trivalent Ce, Eu or Yb, the gap in r²SCAN usually opens at the 4f levels, and was 4 to 8 times too narrow in our tests on five oxides.", "r²SCAN can choose the wrong magnetic order, or give one to a crystal that really has none."], "caution": "The crystal's structure or ground state is in some doubt; see the notes after the results.", "structure": {"cell": {"a": 7.006, "b": 12.322, "c": 19.738}, "sites": [["K", "16f", 0.0341, 0.0775, 0.1562], ["Eu", "8d", 0.25, 0.3279, 0], ["W", "8e", 0, 0.25, 0.3322], ["P", "8d", 0.25, 0.0731, 0], ["O", "16f", 0.065, 0.1371, 0.7819], ["O", "16f", 0.0807, 0.1517, 0.0117], ["O", "16f", 0.2025, 0.215, 0.3835], ["O", "16f", 0.2204, 0.0011, 0.5613]], "relaxed_in": "r²SCAN", "starting_structure": "a measured one from the Crystallography Open Database"}, "ground_state": {"method": "r²SCAN", "program": "dft", "energy_above_hull_meV_per_atom": 0, "magnetic_order": "ferromagnetic", "kind_of_order_is_decided_in_this_method": false}, "notes_on_the_results": {"notes": ["The anisotropy is not settled, since the spins' response to spin–orbit coupling comes out unstable. An unstable response may be the method's fault, or the calculated collinear order may be no minimum.", "The remaining notes are on the crystal's structure and ground state.", "Its Eu has a moment of about 6 μB, which marks it as trivalent, or nearly so. The real trivalent ion has no moment in its ground state, since its orbital moment, which is left out here, cancels its spin. r²SCAN also puts its one empty majority-spin 4f level at or just above the Fermi level, which closes any real gap or makes it far too narrow.", "The magnetic order is undecided, since the lowest states are too close to rank with confidence."]}, "run_times": {"this_calculation": ["r²SCAN single point with force-theorem magnetic anisotropy, stopped by an error, 3 runs (52 atoms, 32 k-points, spin-polarised): 5.5 to 10 min each on 16 vCPUs (AMD EPYC), summing to 22 min."]}}